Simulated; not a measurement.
{"formula": "MgMnP2O7", "space_group": "P-1", "property": "band gap and magnetic moments under pressure", "method": {"name": "r²SCAN+U (U = 1.7 eV on Mn), from cells of slightly less and more volume with the shape and atoms relaxed, at 0 K", "program": "dft", "known_error": "In our tests of r²SCAN on nine mostly stiff crystals without moments, the gap's dE/d ln V was on average 1.0 eV from the measured one and its dE/dP 7 meV per GPa, though a soft crystal's error per GPa can be many times that, and those tests say nothing of a magnet's slopes."}, "notes": ["The remaining notes are on the crystal's structure and ground state.", "In our tests on oxides of divalent Mn or Ni, the gap in r²SCAN with a U was mostly too narrow, by up to 1.8 eV.", "r²SCAN+U can choose the wrong magnetic order, or give one to a crystal that really has none."], "caution": "Some of these results are doubtful; see the notes after them.", "structure": {"cell": {"a": 5.323, "b": 6.516, "c": 7.435, "alpha": 80.29, "beta": 84.72, "gamma": 72.49}, "sites": [["Mg", "2i", 0.1727, 0.3465, 0.3547], ["Mn", "2i", 0.2008, 0.8425, 0.8442], ["P", "2i", 0.2791, 0.8101, 0.3884], ["P", "2i", 0.2926, 0.3149, 0.9172], ["O", "2i", 0.1101, 0.6543, 0.4233], ["O", "2i", 0.1184, 0.0468, 0.3359], ["O", "2i", 0.1382, 0.5378, 0.8248], ["O", "2i", 0.1437, 0.147, 0.9279], ["O", "2i", 0.3948, 0.3182, 0.102], ["O", "2i", 0.4411, 0.7571, 0.2011], ["O", "2i", 0.4634, 0.779, 0.54]], "relaxed_in": "r²SCAN+U (U = 1.7 eV on Mn)", "starting_structure": "a calculated one from the Materials Project"}, "values": {"gap_slope_with_pressure_meV_per_GPa": 4.2, "gap_slope_with_log_volume_eV": -0.5, "least_direct_gap_slope_with_log_volume_eV": -0.47, "log_moment_slope_with_log_volume": 0.01, "hydrostatic_bulk_modulus_GPa": 120}, "ground_state": {"method": "r²SCAN+U", "program": "dft", "energy_above_hull_meV_per_atom": 0, "band_gap_eV": 4.53, "magnetic_order": "antiferromagnetic"}, "notes_on_the_results": {"notes": ["With 2% less and more volume (steps of 0.02 in ln V), and the shape and atoms relaxed, in the same magnetic order, the pressure changes by +2.50 and −2.29 GPa, which is a bulk modulus of 120 GPa. Each 1% of volume changes a by 0.33%, b by 0.28% and c by 0.44%, and the angles too.", "The r²SCAN+U gap changes by +7 meV when squeezed and by −13 meV when stretched, so dE/d ln V is −0.50 eV and dE/dP is 4.2 meV per GPa. The two sides differ, so that slope is rough.", "The least direct gap changes by +8 meV when squeezed and by −11 meV when stretched, so its dE/d ln V is −0.47 eV and its dE/dP is 3.9 meV per GPa.", "The integral of the spin density's size, which is 0.45 μB per atom, changes by −0.03% when squeezed and by +0.03% when stretched, so d ln m/d ln V is 0.01.", "A slope of under 1 eV in the volume is within the method's error, so even its sign is unsure."]}, "run_times": {"this_property": ["r²SCAN+U relaxation in a fixed cell, 9 runs (44 atoms, 90 k-points, spin-polarised): from 79 s (4 steps) to 3.6 min (6 steps) on 16 vCPUs, summing to 18 min.", "r²SCAN+U single point with band energies, 3 runs (44 atoms, 90 k-points, bands at 53 k-points, spin-polarised): 47 to 67 s each on 16 vCPUs (AMD EPYC), summing to 2.9 min.", "Together these used 5.7 vCPU-hours."]}}